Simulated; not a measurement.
{"formula": "Y4SnS2", "space_group": "Cmcm", "property": "Mössbauer parameters", "of": {"nucleus": "119Sn"}, "method": {"name": "r²SCAN+rVV10", "program": "dft", "known_error": "In our tests its isomer shifts missed 27 measured ones by 0.12 mm/s on average, and its splittings were typically a quarter off, and too large for tin(II)."}, "notes": ["The parameters are for atoms at rest. Velocities are for the γ ray of 23.87 keV. The splitting has the sign of eQVzz, for the excited level's tabulated quadrupole moment Q of −132 mb (Stone, IAEA, INDC(NDS)-0833, 2021).", "The isomer shift is against CaSnO₃ or SnO₂, from the density at the nucleus by a straight line that is fitted to the measured shifts of 27 sites. How well it ranks similar crystals hasn't been tested.", "Spin–orbit coupling is left out, which can move the gradients at and beside Sn. In our tests it moved some heavy elements' by next to nothing, and Bi's in Bi₂Se₃ by over half."], "values": {"sites": {"Sn": {"isomer_shift_mm_per_s": 1.8, "quadrupole_splitting_mm_per_s": 1.1, "Vzz_1e21_V_per_m2": -12.7, "asymmetry": 0.5, "Vzz_axis": "along a"}}}, "structure": {"cell": {"a": 4.082, "b": 12.821, "c": 13.264}, "sites": [["Y", "4a", 0, 0, 0], ["Y", "4c", 0, 0.4355, 0.25], ["Y", "8f", 0, 0.2663, 0.6177], ["Sn", "4c", 0, 0.1101, 0.25], ["S", "8f", 0, 0.3668, 0.0586]], "relaxed_in": "r²SCAN+rVV10", "starting_structure": "a calculated one from the Alexandria database"}, "ground_state": {"method": "r²SCAN+rVV10", "program": "dft", "energy_above_hull_meV_per_atom": 27, "magnetic_order": "none"}, "notes_on_the_results": {"notes": ["By Löwdin's projections, Sn's valence shell holds 1.36 s and 3.35 p electrons, of which the p orbital along the axis of Vzz holds 1.14 electrons, and the two across it 1.11 each on average. These counts move charge from anions to cations, so they compare only between sites with like neighbours, and to about 0.03 electron. In our tests an imbalance of under 0.2 electron followed the gradient poorly. In a few test crystals an s electron was worth about +3.6 mm/s of shift, and a p electron −0.4."]}, "run_times": {"this_property": ["r²SCAN+rVV10 single point with electric field gradients, 2 runs (14 atoms): 19 s (288 k-points) and 21 s (576 k-points) on 16 vCPUs (AMD EPYC).", "r²SCAN+rVV10 single point (14 atoms, 288 k-points): 20 s on 16 vCPUs (AMD EPYC).", "Together these used 16 vCPU-minutes."]}}